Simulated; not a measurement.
{"formula": "In4Ga5", "space_group": "I4/mmm", "property": "relaxed structure and formation energy", "method": {"name": "r²SCAN", "program": "dft", "known_error": "On alloys and other crystals with few anions or none in our tests, it missed measured formation enthalpies by 0.05 eV per atom and volumes by 1.5% on average. Its competing phases and elements may have used any of our builds. Put on one zero, their energies agreed within 0.13 meV per atom in nine of ten, but about one magnetic run in fifty ended in another state."}, "notes": ["DFT took every step of the relaxation. No distortion of lower symmetry was looked for, except any that an order of spins or orbitals brings, so the crystal may be unstable against one.", "The hull is built from a list of measured and predicted phases of these elements, in the same method. Most of those were relaxed by a learned potential and then loosely by DFT, which in a few left the potential's cell as it was.", "The states at the Fermi level are averaged over about 0.1 eV.", "A label such as Ga1 counts that element's sites, in the structure's order.", "The formation energy is relative to tetragonal In and α-Ga.", "Our list of phases has no other structure of this formula, so none was compared."], "caution": "Some of these results are doubtful; see the notes after them.", "values": {"formation_energy_eV_per_atom": 0.105, "energy_above_hull_meV_per_atom": 105, "cohesive_energy_eV_per_atom": 2.54, "band_gap_eV": 0.0, "states_at_fermi_level_per_eV_per_atom": 0.35, "unenhanced_sommerfeld_coefficient_mJ_per_K2_per_mol_of_atoms": 0.83, "density_g_per_cm3": 6.87, "volume_Å3_per_atom": 21.7, "magnetic_order": "none", "dimensions_of_bonding": 3, "is_polar": false, "nearest_neighbours_Å": {"Ga–Ga": 2.82, "In–Ga": 2.9}, "neighbours": {"In": "7 Ga (1 at 2.90, 2 at 3.10 and 4 at 3.16 Å) and 5 In (1 at 3.21 and 4 at 3.31 Å) [cuboctahedron]", "Ga1": "4 In at 2.90 Å and 8 Ga at 3.12 Å [cuboctahedron]", "Ga2": "4 Ga (2 at 2.82 and 2 at 3.12 Å) and 6 In (2 at 3.10 and 4 at 3.16 Å)"}, "lowest_mixture_of_other_formulas": [{"formula": "Ga", "share_of_atoms": 0.556}, {"formula": "In", "share_of_atoms": 0.444}], "energy_above_that_mixture_meV_per_atom": 105}, "structure": {"cell": {"a": 9.009, "c": 4.813}, "sites": [["In", "8i", 0.3216, 0, 0], ["Ga", "2a", 0, 0, 0], ["Ga", "8h", 0.3436, 0.3436, 0]], "relaxed_in": "r²SCAN", "before_relaxation": {"source": "a calculated one from the Alexandria database", "space_group": "I4/mmm", "cell": {"a": 10.677, "c": 3.619}, "sites": [["In", "8i", 0.3208, 0, 0], ["Ga", "2a", 0, 0, 0], ["Ga", "8h", 0.3346, 0.3346, 0]]}}, "notes_on_the_results": {"notes": ["The crystal's relaxation moved far from the starting structure.", "Started from a learned potential's guess instead, DFT relaxes the crystal into another form, which isn't clearly lower.", "No moments survive from a start with parallel spins."]}, "run_times": {"relaxation_and_ground_state": ["The learned potential PET-MAD, first guess at the structure, which DFT may not use (9 atoms): 17 s on 4 vCPUs (Intel Xeon).", "r²SCAN single point, 8 runs (9 atoms): from 8 s (45 k-points, spin-polarised) to 13 s (160 k-points, spin-polarised, light settings) on 4 vCPUs (AMD EPYC), summing to 83 s.", "r²SCAN relaxation, 4 runs (9 atoms): from 12 s (81 k-points, 7 steps) to 24 s (192 k-points, 8 steps) on 4 vCPUs (AMD EPYC), summing to 63 s.", "r²SCAN relaxation, 2 runs (9 atoms, 648 k-points): 13 s (5 steps) and 19 s (8 steps) on 16 vCPUs (AMD EPYC).", "r²SCAN single point with band energies (9 atoms, 256 k-points, bands at 140 k-points): 11 s on 16 vCPUs (AMD EPYC).", "Together these used 22 vCPU-minutes."]}}